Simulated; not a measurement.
{"formula": "LiPb2IO6", "space_group": "C2/m", "property": "refractive index and optical absorption", "method": {"name": "r²SCAN with spin–orbit coupling, by independent particles, with the shift that would give HSE06's gap without the coupling, and without excitons, local fields or phonons", "program": "dft", "known_error": "In our tests it missed 15 measured gaps of compounds of Tl, Pb or Bi by 0.4 eV on average, mostly too low, and eight refractive indices were 4% too high."}, "notes": ["Each transition is smeared by 0.1 eV, which limits how well an onset is placed.", "In our tests on five halides of Tl or Pb, HSE06's gap with the coupling was 0.4 to 1.0 eV narrower than the measured one.", "The remaining notes are on the crystal's structure and ground state.", "The gap in r²SCAN is typically 20 to 30% too narrow, by our tests."], "values": {"refractive_index_at_long_wavelengths": 2.24, "electronic_permittivity": 5.0, "refractive_index_at_589_nm": 2.31, "refractive_index_at_589_nm_by_polarisation": {"at 59° from c": 2.31, "along b": 2.31, "at 23° from a": 2.32}, "birefringence_at_long_wavelengths": 0.012, "birefringence_at_589_nm": 0.014, "abbe_number": 22, "onset_of_direct_absorption_at_1_per_μm_eV": 3.98, "onset_above_band_gap_eV": 0.03, "onset_of_direct_absorption_at_10_per_μm_eV": 4.44, "direct_absorption_at_589_nm_per_μm": 0, "efficiency_of_an_ideal_solar_cell_0.5_μm_thick_by_direct_absorption_percent": 0.0}, "structure": {"cell": {"a": 9.783, "b": 5.654, "c": 5.723, "beta": 125.45}, "sites": [["Li", "2a", 0, 0, 0], ["Pb", "4i", 0.2487, 0, 0.7441], ["I", "2d", 0, 0.5, 0.5], ["O", "4i", 0.2666, 0, 0.2205], ["O", "8j", 0.0257, 0.2642, 0.2953]], "relaxed_in": "r²SCAN", "starting_structure": "a calculated one from the Alexandria database"}, "ground_state": {"method": "r²SCAN", "program": "dft", "energy_above_hull_meV_per_atom": 0, "magnetic_order": "none"}, "notes_on_the_results": {"notes": ["Every transition is moved up by 0.74 eV, which without the coupling would make the least direct gap 4.25 eV, as in HSE06. The coupling narrows r²SCAN's least direct gap by 0.30 eV, to 3.22 eV, which the shift makes 3.96 eV. The band gap is taken as 3.96 eV too, since the change in r²SCAN's would leave the one in HSE06 at 4.08 eV, above that direct gap.", "Some polarisation reaches 1 per μm at 3.96 eV, and at 4.26 eV all of them do, a spread of 0.30 eV. The first polarisation lies nearly perpendicular to the bc plane and the last along b, 90° apart.", "Up to 11 eV, the mean ε₂, smoothed by 0.1 eV, has peaks of 4.3 at 4.8 eV, 8.5 at 6.0 eV and 5.6 at 8.0 eV.", "Without the coupling, by the same functional and shift, absorption would reach 1 per μm at 4.33 eV, which is 0.22 eV above its band gap of 4.11 eV; the spread between polarisations would be 0.18 eV; the index at 589 nm would be 2.25; the Abbe number would be 26.5; a film's efficiency would be 0.0%.", "HSE06's own gap with the coupling is 3.85 eV, where this spectrum takes 3.96.", "The remaining notes are on the crystal's structure and ground state.", "The crystal's relaxation began in space group P2_1/c with 20 atoms in the primitive cell, and ended within 0.03 Å of the higher symmetry of space group C2/m."]}, "run_times": {"this_property": ["r²SCAN single point, 2 runs (10 atoms): 8 s (4×4×4 k-mesh) and 18 s (300 k-points) on 4 vCPUs (Intel Xeon).", "HSE06 single point with band energies (10 atoms, 48 k-points, bands at 3 k-points): 8 s on 16 vCPUs (AMD EPYC).", "r²SCAN+SOC single point with band energies (10 atoms, 4×4×4 k-mesh, with a search for the band edges over many further k-points): 8 s on 16 vCPUs (AMD EPYC).", "r²SCAN+SOC single point with independent-particle optics (10 atoms, 162 k-points, 4,374-point k-mesh for the optics, 144 bands): 4.2 min on 16 vCPUs (AMD EPYC).", "r²SCAN single point with independent-particle optics (10 atoms, 162 k-points, 4,374-point k-mesh for the optics, 72 bands): 30 s on 16 vCPUs (AMD EPYC).", "r²SCAN single point with independent-particle optics (10 atoms, 5×5×5 k-mesh, 72 bands, k·p interpolation between the k-points): 39 s on 4 vCPUs (Intel Xeon).", "Together these used 83 vCPU-minutes."]}}